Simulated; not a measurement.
{"formula": "C16H18N2Zn", "space_group": "P-1", "property": "effective masses", "method": {"name": "r²SCAN+rVV10 without spin–orbit coupling or phonons, as the bare bands' conductivity masses, averaged over each edge's carriers at 300 K", "program": "The DFT code and BoltzTraP2 26.3.1"}, "notes": ["A carrier's mass is the harmonic mean over directions.", "The distance to the next band is the least at one k-point, among the states within 0.1 eV of the edge.", "A density-of-states mass gives the effective density of states at 300 K, and can lie under the conductivity mass where a band isn't parabolic.", "Values are capped at 50 mₑ. A heavier mass is only rough, and the interpolation's noise can make it far too light.", "Coordinates of k are in the reciprocal axes of the conventional cell."], "caution": "The crystal's structure or ground state is in some doubt; see the notes after the results.", "structure": {"cell": {"a": 7.476, "b": 9.837, "c": 10.647, "alpha": 67.44, "beta": 74.76, "gamma": 77.86}, "sites": [["N", "2i", 0.1503, 0.2311, 0.0186], ["N", "2i", 0.246, 0.4279, 0.7684], ["H", "2i", 0.0075, 0.074, 0.3624], ["H", "2i", 0.044, 0.0337, 0.1408], ["H", "2i", 0.1093, 0.304, 0.3567], ["H", "2i", 0.1408, 0.6966, 0.3868], ["H", "2i", 0.1204, 0.1457, 0.5916], ["H", "2i", 0.1437, 0.534, 0.3564], ["H", "2i", 0.2264, 0.4894, 0.1282], ["H", "2i", 0.2377, 0.8617, 0.9628], ["H", "2i", 0.2824, 0.4821, 0.5577], ["H", "2i", 0.351, 0.6203, 0.3007], ["H", "2i", 0.3625, 0.6145, 0.9362], ["H", "2i", 0.3543, 0.0528, 0.5398], ["H", "2i", 0.4187, 0.7754, 0.0685], ["H", "2i", 0.4234, 0.7141, 0.499], ["H", "2i", 0.4079, 0.9934, 0.3395], ["H", "2i", 0.4159, 0.8627, 0.2598], ["H", "2i", 0.4627, 0.7798, 0.6945], ["H", "2i", 0.5098, 0.9658, 0.8418], ["Zn", "2i", 0.1323, 0.2284, 0.8258], ["C", "2i", 0.0648, 0.1559, 0.2656], ["C", "2i", 0.0829, 0.1335, 0.1417], ["C", "2i", 0.1201, 0.2837, 0.2617], ["C", "2i", 0.1396, 0.7335, 0.1744], ["C", "2i", 0.1886, 0.3863, 0.1343], ["C", "2i", 0.2015, 0.357, 0.0139], ["C", "2i", 0.1987, 0.6415, 0.31], ["C", "2i", 0.2675, 0.4616, 0.8742], ["C", "2i", 0.2607, 0.1042, 0.6118], ["C", "2i", 0.2707, 0.792, 0.0636], ["C", "2i", 0.3013, 0.5168, 0.6381], ["C", "2i", 0.3135, 0.1143, 0.7187], ["C", "2i", 0.3468, 0.5877, 0.8504], ["C", "2i", 0.3795, 0.6449, 0.6061], ["C", "2i", 0.4024, 0.6805, 0.7149], ["C", "2i", 0.5091, 0.053, 0.7399]], "relaxed_in": "r²SCAN+rVV10", "starting_structure": "a measured one from the Crystallography Open Database"}, "values": {"electron_mass_mₑ": 12, "electron_masses_by_direction_mₑ": {"at 15° from c": 7.8, "at 25° from [110]": 12, "at 23° from [1−10]": 23}, "electron_density_of_states_mass_mₑ": 6.2, "effective_density_of_conduction_states_at_300_K_per_cm3": 3.9e+20, "conduction_bottom_at": "zone-boundary point k = (0.5, 0, 0)", "distance_to_the_next_conduction_band_eV": 0.09, "hole_mass_mₑ": 10, "hole_masses_by_direction_mₑ": {"at 3° from [10−1]": 4.1, "at 26° from [111]": 25, "at 16° from the normal to the ac plane": "over 50"}, "hole_density_of_states_mass_mₑ": 9.2, "effective_density_of_valence_states_at_300_K_per_cm3": 7e+20, "valence_top_at": "zone-boundary point k = (0.5, 0.5, 0.5)", "distance_to_the_next_valence_band_eV": 0.06}, "ground_state": {"method": "r²SCAN+rVV10", "program": "dft", "energy_above_hull_meV_per_atom": 215, "magnetic_order": "none"}, "notes_on_the_results": {"notes": ["Holes, whose edge lies at the zone-boundary point k = (0.5, 0.5, 0.5): 4.06 mₑ at 3° from [10−1], 24.9 at 26° from [111] and 86 at 16° from the normal to the ac plane, with a harmonic mean of 10.1. Their density-of-states mass, with all bands and valleys, is 9.17 mₑ. At the edge's own wavevector, the next band lies 0.22 eV lower. Among the states within 0.1 eV of the edge, that vertical distance falls to about 0.06 eV.", "The remaining notes are on the crystal's structure and ground state.", "Its volume ends 7% smaller than in the measured structure from which it began. The calculation leaves out thermal and zero-point expansion.", "In our tests on crystals of molecules, so narrow a gap in r²SCAN+rVV10 was typically 25 to 40% narrower than HSE06's, which may itself be too narrow."], "on_the_method": {"known_error": "We have no test on crystals of molecules or on bands as narrow as its electrons' and holes', whose masses depend strongly on the functional, and whose real carriers often hop as small polarons."}}, "run_times": {"this_property": ["r²SCAN+rVV10 single point with band energies, 4 runs (74 atoms, 12 k-points): from 12 s (bands at 50 k-points) to 95 s (bands at 320 k-points) on 16 vCPUs, summing to 3.6 min.", "BoltzTraP2, band interpolation and Boltzmann transport (74 atoms, 4 bands, 316 irreducible k-points): 2 s on 4 vCPUs (AMD EPYC).", "Together these used 57 vCPU-minutes."]}}